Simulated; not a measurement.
{"formula": "VCo2Al3", "space_group": "P4/mmm", "property": "electric field gradients and quadrupole couplings", "method": {"name": "r²SCAN", "program": "dft", "known_error": "In our tests on 74 crystals, none a known magnet or with a U, 83 quadrupole couplings lay typically 10% from the measured ones, but small ones can be far off, and in four salts with nearly degenerate d orbitals Fe's Mössbauer splittings were mostly 1.6 to 3 times too large."}, "notes": ["The gradients are for atoms at rest. Vzz is the tensor's principal value of largest size. A coupling is the size of eQVzz/h, for the isotope's tabulated quadrupole moment Q (Stone, IAEA, INDC(NDS)-0833, 2021). A site's number counts its element's sites in the structure's order.", "The gradients are those of the magnetic state, whose order, uneven filling of the orbitals or slight distortion can give a site a gradient or an asymmetry that the structure's symmetry forbids. Where it makes a site's atoms differ, the largest is given. An NQR line leaves out the hyperfine field of that order, which would split it.", "The remaining notes are on the crystal's structure and ground state.", "r²SCAN puts the magnetic metals Cr, Fe and Co too low in energy beside many of their compounds, so one that has been made can seem unstable, most of all where that element is among its competing phases.", "r²SCAN can give a metal moments that are too large, or that the real one lacks, and can choose the wrong order."], "caution": "Some of these results are doubtful; see the notes after them.", "values": {"sites": {"V": {"Vzz_1e21_V_per_m2": -0.59, "asymmetry": 0.0, "isotope": "51V", "quadrupole_coupling_size_MHz": 0.736, "highest_NQR_line_MHz": 0.158}, "Co": {"Vzz_1e21_V_per_m2": 2.51, "asymmetry": 0.0, "isotope": "59Co", "quadrupole_coupling_size_MHz": 25.5, "highest_NQR_line_MHz": 5.47}, "Al1": {"Vzz_1e21_V_per_m2": -0.15, "asymmetry": 0.0, "Vzz_axis": "along c", "isotope": "27Al", "quadrupole_coupling_size_MHz": 0.534, "highest_NQR_line_MHz": 0.16}, "Al2": {"Vzz_1e21_V_per_m2": -0.81, "asymmetry": 0.0, "Vzz_axis": "along c", "isotope": "27Al", "quadrupole_coupling_size_MHz": 2.86, "highest_NQR_line_MHz": 0.859}}}, "structure": {"cell": {"a": 2.759, "c": 9.885}, "sites": [["V", "1a", 0, 0, 0], ["Co", "2g", 0, 0, 0.3495], ["Al", "1d", 0.5, 0.5, 0.5], ["Al", "2h", 0.5, 0.5, 0.2009]], "relaxed_in": "r²SCAN", "starting_structure": "a calculated one from the Alexandria database"}, "ground_state": {"method": "r²SCAN", "program": "dft", "energy_above_hull_meV_per_atom": 19, "magnetic_order": "antiferromagnetic"}, "notes_on_the_results": {"notes": ["By Löwdin's projections, Al1's p orbital along the axis of Vzz holds 0.82 electrons, and the two across it 0.79 each on average; Al2's p orbital along the axis of Vzz holds 0.89 electrons, and the two across it 0.78 each on average. These counts move charge from anions to cations, so they compare only between sites with like neighbours, and to about 0.03 electron. In our tests an imbalance of under 0.2 electron followed the gradient poorly.", "At V and Co, a coarser mesh of k-points may change the gradient by up to a quarter, or by 0.04 × 10²¹ V/m² where it is small."]}, "run_times": {"this_property": ["r²SCAN single point with electric field gradients, 2 runs (12 atoms, spin-polarised): 14 s (588 k-points) and 30 s (1,280 k-points) on 16 vCPUs (AMD EPYC).", "r²SCAN single point (12 atoms, 588 k-points, spin-polarised): 14 s on 16 vCPUs (AMD EPYC).", "Together these used 15 vCPU-minutes."]}}